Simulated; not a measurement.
{"formula": "YCdInS4", "space_group": "Imma", "property": "vacancy", "of": {"defect": "Cd vacancy", "charge": 0}, "method": {"name": "r²SCAN supercell, relaxed in a fixed cell", "program": "dft", "known_error": "In 25 pure metals the vacancy's energy was 0.3 eV from the measured one on average and up to 1.1 eV off, and five vacancies other than O's in compounds with a gap were 0.2 to 1.1 eV too low; no alloy or metallic compound was checked, and of magnetic compounds only two oxides, whose O vacancies were 0.3 and 0.9 eV too high."}, "notes": ["It is in a supercell of 70 atoms that repeats every 11.1 Å.", "In the compound the chemical potential of Cd is at most its element's, and wherever it is lower, the vacancy costs less by as much.", "Only the neutral defect was calculated, though in a crystal with a gap a charged one may cost less.", "The remaining notes are on the crystal's structure and ground state.", "The gap in r²SCAN is typically 20 to 30% too narrow, by our tests."], "caution": "Some of these results are doubtful; see the notes after them.", "values": {"formation_energy_with_its_atom_put_in_its_element_eV": 4.41, "element_as": "hcp Cd (space group P6_3/mmc)", "change_of_net_moment_muB": 0.0}, "structure": {"cell": {"a": 7.812, "b": 7.873, "c": 11.12}, "sites": [["Y", "4a", 0, 0, 0], ["Cd", "4e", 0, 0.25, 0.6239], ["In", "4c", 0.25, 0.25, 0.25], ["S", "8h", 0, 0.0223, 0.2469], ["S", "8i", 0.2385, 0.25, 0.0109]], "relaxed_in": "r²SCAN", "starting_structure": "a calculated one from the Alexandria database"}, "ground_state": {"method": "r²SCAN", "program": "dft", "energy_above_hull_meV_per_atom": 31, "magnetic_order": "none"}, "notes_on_the_results": {"notes": ["With no atom moved, it would take 4.87 eV in a run without spin, and perhaps far less with spin.", "Relaxing moves the nearest atoms: 4 S by between 0.87 Å inwards and 0.07 Å outwards. That counts only the distance from the site, and the whole move is up to 1.69 Å. The distances that shorten by 0.4 Å or more, to under 3.6 Å, are 1 S–S from 4.17 to 2.08 Å and 1 S–S from 4.04 to 3.38 Å.", "The crystal's gap in r²SCAN is 1.63 eV, and the vacancy leaves 2.0 electrons in it, about 0.3 eV above the valence band, and 2.0 electrons in it, about 0.7 eV above the valence band.", "A learned potential (PET-OMat) gave DFT its first guess, and found no other low minimum by pushing the atoms around this vacancy. Three further starting structures for DFT had a new bond between two of the vacancy's anions. One of those gave the lowest form. Also relaxed: the same site from its first guess, 0.17 eV higher (its largest move is S's 0.09 Å); the same site from a starting structure with bonded anions, 0.62 eV higher (its largest move is S's 0.98 Å, its shortest new contact is S–S at 2.15 Å and its highest filled level lies about 0.4 eV above the valence band)."]}, "run_times": {"this_property": ["The learned potential PET-OMat, relaxations of a supercell with a vacancy (69 atoms, 1 defect position): 43 s on 16 vCPUs (Intel Xeon).", "r²SCAN relaxation in a fixed cell, 7 runs (4 k-points): from 16 s (69 atoms, 4 steps) to 79 s (69 atoms, 8 steps) on 16 vCPUs, summing to 6.4 min.", "r²SCAN single point, 11 runs (69 atoms): from 13 s (4 k-points) to 56 s (16 k-points) on 16 vCPUs, summing to 4.3 min.", "r²SCAN single point, 2 runs (14 atoms): 13 s (20 k-points) and 22 s (80 k-points) on 4 vCPUs (Intel Xeon).", "Together these used 3.1 vCPU-hours.", "Its runs, timed or not, include those on the perfect crystal, but not any shared ones behind its element's energy."]}}